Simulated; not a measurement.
{"formula": "Fe2O3", "space_group": "Pbcn", "property": "refractive index and optical absorption", "method": {"name": "r²SCAN+U by independent particles, moved to HSE06's gap, without excitons, local fields, phonons or spin–orbit coupling", "program": "dft", "known_error": "We have no test on magnets, and in our tests on 54 other crystals with direct gaps over 1.2 eV, it missed the refractive index measured below the gap by 3% on average."}, "notes": ["In a magnet one shift for all transitions is crude, and those within an ion's own shell, which colour many such crystals, are missing.", "The onsets share the error of HSE06's gap. In our tests on 44 magnetic insulators of 3d metals, HSE06 missed the measured gap, mostly an edge of absorption, by 0.7 eV on average, and was usually too wide.", "Coordinates of k are in the reciprocal axes of the conventional cell.", "The remaining notes are on the crystal's structure and ground state.", "A real form can lie above another if it is made at high pressure or temperature. DFT can also misrank two forms, as r²SCAN puts rutile above anatase, and hcp Co above bcc.", "In our tests on oxides, the gap in r²SCAN with a U missed measured ones by 0.5 eV on average, and was about as often too wide as too narrow.", "r²SCAN+U can choose the wrong magnetic order, or give one to a crystal that really has none."], "values": {"refractive_index_at_long_wavelengths": 2.42, "electronic_permittivity": 5.86, "refractive_index_at_589_nm": 2.59, "refractive_index_at_589_nm_by_polarisation": {"along a": 2.56, "along b": 2.67, "along c": 2.52}, "birefringence_at_long_wavelengths": 0.11, "birefringence_at_589_nm": 0.146, "abbe_number": 10, "onset_of_direct_absorption_at_1_per_μm_eV": 3.19, "onset_above_band_gap_eV": 0.11, "onset_of_direct_absorption_at_10_per_μm_eV": 3.44, "direct_absorption_at_589_nm_per_μm": 0, "efficiency_of_an_ideal_solar_cell_0.5_μm_thick_by_direct_absorption_percent": 2.8}, "measured": ["Measured on Fe2O3 (R-3c): electronic permittivity 6.7 (single crystal, along c, infrared reflectivity).", "Measured on Fe2O3 (R-3c): electronic permittivity 7 (single crystal, in the basal plane, infrared reflectivity).", "Measured on Fe2O3 (α, R-3c): electronic permittivity 7 (in the basal plane, 298 K, infrared-active phonon modes).", "Measured on Fe2O3 (hematite, R-3c): refractive index 2.988.", "Measured on Fe2O3 (hematite, R-3c): refractive index 3.22 (single crystal, at 589 nm, in the basal plane, relative to air).", "Measured on Fe2O3 (hematite, R-3c): refractive index 2.94 (single crystal, at 589 nm, along c, relative to air).", "Measured on Fe2O3 (R-3c): refractive index 3.01 (at 589 nm, 298 K).", "Measured on Fe2O3 (hematite, R-3c): refractive index 3.042 (single crystal, at 656 nm, in the basal plane, relative to air).", "Measured on Fe2O3 (hematite, R-3c): refractive index 2.94 (at 589 nm, along c).", "Measured on Fe2O3 (hematite, R-3c): refractive index 3.22 (at 589 nm).", "Measured on Fe2O3 (hematite, R-3c): size of the birefringence 0.28 (at 589 nm, uniaxial negative).", "Measured on Fe2O3 (hematite, R-3c): size of the birefringence 0.28 (at 589 nm, approximate).", "Measured on Fe2O3 (haematite, R-3c): size of the birefringence 0.28 (at 589 nm)."], "structure": {"cell": {"a": 7.423, "b": 5.07, "c": 5.242}, "sites": [["Fe", "8d", 0.113, 0.2479, 0.0274], ["O", "4c", 0, 0.9527, 0.25], ["O", "8d", 0.1538, 0.393, 0.4001]], "relaxed_in": "r²SCAN+U (U = 2.5 eV on Fe)", "starting_structure": "a calculated one from the Materials Project"}, "ground_state": {"method": "r²SCAN+U", "program": "dft", "energy_above_hull_meV_per_atom": 58, "magnetic_order": "antiferromagnetic"}, "notes_on_the_results": {"notes": ["Every transition is moved up by 0.97 eV, which makes the least direct gap 3.16 eV, as in HSE06. The band gap in HSE06 is 3.08 eV, and without phonons nothing is absorbed between the two.", "The transition across r²SCAN+U's least direct gap, at a point near k = (0.47, 0.49, 0.27), is weak: its Kane energy 2|p|²/m is 0.04 eV, as a mean over polarisations (0.00 along a, 0.00 along b and 0.11 along c). The first transition at that point whose mean Kane energy is 1 eV or more lies 2.01 eV higher.", "Some polarisation reaches 1 per μm at 3.18 eV, and at 3.29 eV all of them do, a spread of 0.11 eV. By axis, it is first reached at 3.29 eV along a, 3.18 eV along b and 3.21 eV along c.", "Up to 10 eV, the mean ε₂, smoothed, has peaks of 6.7 at 4.1 eV and 7.8 at 5.0 eV.", "Sunlight (AM1.5G) offers 1.5 mA/cm² above the band gap of 3.08 eV, of which a film 500 nm thick on a mirror, with no reflection at its front, absorbs 1.1. With only the radiative loss of a perfect absorber with that gap, a film's efficiency would be 2.8%.", "The remaining notes are on the crystal's structure and ground state.", "The crystal lies 58 meV per atom above another structure of this formula, a measured one (COD 2101167) in space group R-3c."]}, "run_times": {"this_property": ["HSE06 single point with band energies (20 atoms, 32 k-points, bands at 6 k-points, spin-polarised): 3.2 min on 16 vCPUs (AMD EPYC).", "r²SCAN+U single point with independent-particle optics, 2 runs (20 atoms, 200 k-points, spin-polarised): 64 s (1 k-point for the optics, 67 empty bands) and 15 min (89 empty bands) on 16 vCPUs.", "Together these used 5.1 vCPU-hours."]}}